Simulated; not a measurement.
{"formula": "Ti2Pd8P", "space_group": "Immm", "property": "plasma frequency and Fermi velocity", "method": {"name": "r²SCAN", "program": "The DFT code and BoltzTraP2 26.3.1", "known_error": "In our tests on 28 metals, its plasma frequencies missed the measured ones by 13% in the median and were mostly too high, most of all in the magnets Fe and FeSn, at 1.7 and 2.6 times the measured."}, "notes": ["BoltzTraP2 interpolated the bands from 598 irreducible k-points. The sums over the Fermi surface are at 300 K, without spin–orbit coupling. The plasma frequency is Drude's, unscreened. All electrons are taken to have one mean free path λ, which isn't calculated. Correlations that make electrons heavier are left out."], "values": {"plasma_frequency_eV": 2.81, "rms_fermi_velocity_1e5_m_per_s": 3.91, "resistivity_times_mean_free_path_1e-16_ohm_m2": 26.3, "lowest_plasma_frequency_eV": 1.66, "highest_plasma_frequency_eV": 3.56, "resistivity_times_mean_free_path_along_best_axis_1e-16_ohm_m2": 16.0, "resistivity_times_mean_free_path_along_worst_axis_1e-16_ohm_m2": 70.5}, "structure": {"cell": {"a": 4.467, "b": 5.548, "c": 13.313}, "sites": [["Ti", "4i", 0, 0, 0.1899], ["Pd", "4g", 0, 0.2505, 0], ["Pd", "4j", 0.5, 0, 0.3078], ["Pd", "8l", 0, 0.2581, 0.3683], ["P", "2c", 0.5, 0.5, 0]], "relaxed_in": "r²SCAN", "starting_structure": "a calculated one from the Alexandria database"}, "ground_state": {"method": "r²SCAN", "program": "dft", "energy_above_hull_meV_per_atom": 41, "magnetic_order": "none"}, "notes_on_the_results": {"notes": ["The plasma frequency is 3.56 eV along a, 2.88 along b and 1.66 along c, with a root mean square of 2.81. On their own k-mesh, these sums have 0.30 states per eV and atom at the Fermi level.", "The resistivity times λ is 16.0 × 10⁻¹⁶ Ω m² along a, 26.6 along b and 70.5 along c, with a harmonic mean of 26.3."]}, "run_times": {"this_property": ["r²SCAN single point with band energies, 5 runs (11 atoms, 320 k-points): from 10 s (bands at 93 k-points) to 32 s (bands at 598 k-points) on 16 vCPUs, summing to 1.8 min.", "BoltzTraP2, band interpolation and Boltzmann transport, 3 runs (11 atoms, 4 bands): from 3 s (93 irreducible k-points) to 3 s (598 irreducible k-points) on 4 vCPUs (Intel Xeon), summing to 9 s.", "Together these used 29 vCPU-minutes."]}}